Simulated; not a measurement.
{"formula": "Nb3Si(PO4)6", "space_group": "R3", "property": "band gap", "method": {"name": "HSE06, without phonons or spin–orbit coupling", "program": "dft", "known_error": "In our one test on a magnet of a 4d or 5d metal HSE06's gap was about 2 eV wider than the measured one, and in 44 magnetic insulators of 3d metals it missed by 0.7 eV on average."}, "notes": ["The least direct gap is taken within one spin.", "An atomic sphere holds only a third to three quarters of a 4d or 5d ion's spin.", "Coordinates of k are in the reciprocal axes of the conventional cell.", "The remaining notes are on the crystal's structure and ground state.", "r²SCAN can choose the wrong magnetic order, or give one to a crystal that really has none."], "caution": "Some of these results are doubtful; see the notes after them.", "structure": {"cell": {"a": 8.557, "c": 21.69}, "sites": [["Nb", "3a", 0, 0, 0], ["Nb", "3a", 0, 0, 0.2176], ["Nb", "3a", 0, 0, 0.498], ["Si", "3a", 0, 0, 0.7158], ["P", "9b", 0.0527, 0.3614, 0.7754], ["P", "9b", 0.0632, 0.6719, 0.2794], ["O", "9b", 0.0081, 0.1917, 0.0528], ["O", "9b", 0.036, 0.8389, 0.5542], ["O", "9b", 0.0172, 0.1726, 0.7645], ["O", "9b", 0.061, 0.8472, 0.2718], ["O", "9b", 0.153, 0.4629, 0.1175], ["O", "9b", 0.1505, 0.684, 0.6185], ["O", "9b", 0.1692, 0.4439, 0.8325], ["O", "9b", 0.1711, 0.6834, 0.3363]], "relaxed_in": "r²SCAN", "starting_structure": "a guess, made by putting other elements into another crystal's structure, and relaxing or resizing it with learned potentials"}, "values": {"band_gap_eV": 1.17, "gap_type": "indirect, but nearly direct", "valence_top_at": "Γ", "conduction_bottom_at": "zone-boundary point k = (0, 0.5, 1)", "least_direct_gap_eV": 1.19, "least_direct_gap_at": "Γ", "sizes_of_the_largest_moments_within_atomic_spheres_μB": {"Nb": 0.48}}, "ground_state": {"method": "r²SCAN", "program": "dft", "energy_above_hull_meV_per_atom": 3, "band_gap_eV": 0.21, "magnetic_order": "ferromagnetic", "kind_of_order_is_decided_in_this_method": false}, "notes_on_the_results": {"notes": ["Both edges belong to the majority spin.", "HSE06 can hold up moments and open a false gap in a compound of a 4d or 5d metal that is really a metal, as many ruthenates and molybdates are.", "The remaining notes are on the crystal's structure and ground state.", "The magnetic order is undecided, since the lowest states are too close to rank with confidence. The spins lie 8.6 Å or more apart and hardly couple, so they would be paramagnetic at all but the lowest temperatures."]}, "run_times": {"this_property": ["HSE06 single point with band energies, 2 runs (34 atoms, 16 k-points, spin-polarised): 2.1 min (bands at 3 k-points) and 2.2 min (bands at 2 k-points) on 16 vCPUs (AMD EPYC)."]}}